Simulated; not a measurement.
{"formula": "LiI", "space_group": "Fm-3m", "property": "relaxed structure and ground state", "method": {"name": "PBE+D3", "program": "dft", "in_general": "The crystal is relaxed with density functional theory in a plane-wave PAW code, using PBE+D3, with spin. That is PBE, a GGA functional, with the D3(BJ) correction for dispersion forces. DFT starts from a learned potential's guess (PET-MAD or PET-OMat) where that lies near the starting structure, and from the starting structure too where the guess goes far. A few collinear magnetic orders are tried wherever a moment survives, and the relaxation keeps the starting symmetry unless such an order lowers it. All this is at 0 K, for perfectly ordered crystals, without zero-point energy, spin–orbit coupling or a Hubbard U.", "caveats": ["Spin–orbit coupling, which is left out, may narrow this gap. In our tests on 207 iodides, pooled over methods from PBE and r²SCAN to hybrids and G₀W₀, it took 0.2 eV off the gap in the median, and up to 0.5."]}, "values": {"volume_Å3_per_atom": 25.18, "density_g_per_cm3": 4.41, "formation_energy_eV_per_atom": -1.246, "band_gap_eV": 4.37, "least_direct_gap_eV": 4.59, "magnetic_order": "none"}, "structure": {"cell": {"a": 5.862}, "sites": [["Li", "4a", 0, 0, 0], ["I", "4b", 0.5, 0.5, 0.5]], "relaxed_in": "PBE+D3", "starting_structure": "a measured one from the Crystallography Open Database", "before_relaxation": {"space_group": "Fm-3m", "cell": {"a": 6}, "sites": [["Li", "4a", 0, 0, 0], ["I", "4b", 0.5, 0.5, 0.5]]}}, "measured": ["Measured at an unlisted temperature: a = 6.000 Å (Wyckoff, Crystal Structures, volume 1, 1963; COD 9008669). The relaxed volume is 6.7% smaller."], "notes_on_the_results": {"notes": ["Relaxed LiI: space group Fm-3m, 2 atoms in the primitive cell, 25.18 Å³ per atom, 4.41 g/cm³", "Neighbours: Li has 6 I at 2.93 Å [LiI₆ octahedron]. I has 6 Li at 2.93 Å.", "Formation energy: −1.246 eV per atom, from bcc Li (space group Im-3m) and solid I₂ (space group Cmce).", "Magnetism: no moments survive from a start with parallel spins.", "Band gap (PBE+D3): 4.37 eV, indirect, from a point near k = (0.18, 0.18, 0) to X. The least direct gap is 4.59 eV, at Γ. Spin–orbit coupling, which is left out, may narrow this gap. In our tests on 207 iodides, pooled over methods from PBE and r²SCAN to hybrids and G₀W₀, it took 0.2 eV off the gap in the median, and up to 0.5. Here k is in the reciprocal axes of the conventional cell."]}, "run_times": {"this_calculation": ["PBE+D3 single point, 2 runs (2 atoms): 1 s (6×6×6 k-mesh, spin-polarised) and 2 s (9×9×9 k-mesh) on 4 vCPUs (Intel Xeon).", "PBE+D3 relaxation (2 atoms, 6×6×6 k-mesh, 3 steps): 2 s on 4 vCPUs (Intel Xeon).", "PBE+D3 single point with band energies, 3 runs (2 atoms, 6×6×6 k-mesh): from 2 s (bands at 47 k-points) to 2 s (bands at 12 k-points) on 4 vCPUs (Intel Xeon), summing to 6 s.", "s-dftd3, D3 dispersion energies at several volumes (2 atoms): 2 s on 4 vCPUs (AMD EPYC).", "Together these used 52 vCPU-seconds."]}}